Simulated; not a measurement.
{"formula": "K3PuO4(OH)2·2H2O", "space_group": "P2_1/c", "property": "magnetic ground state among collinear orders", "method": {"name": "r²SCAN", "program": "dft", "known_error": "On compounds of Ce, Yb and the actinides in our tests, it told rightly whether a magnet has a net moment or is an antiferromagnet in 29 of 41, and gave moments to 30 of 43 that have no magnetic order."}, "notes": ["The moments are spins alone, and a site's is that within a sphere whose radius is about 0.4 of its atom's shortest bond.", "A label such as O1 counts that element's sites, in the structure's order.", "The values with spin–orbit coupling rest on a further run, with no atom moved and the spins started along c. All the others leave it out. A small change in an actinide's spin doesn't show that the coupling matters little.", "A partly filled 5f shell has several states in r²SCAN, and a calculation can end in one that is up to 0.1 eV per atom above the lowest, with another gap and another ranking of the magnetic orders.", "The moments on plutonium are the spins alone, without the orbital moment, which opposes the spin and is usually as large or larger. The real moments on plutonium, and their order, may be quite different, or they may vanish.", "r²SCAN puts the filled 5f levels of plutonium too high and the empty ones too low, so the real gap may be much wider than r²SCAN's, as it was by 1.5 to 2 eV in our tests of three dioxides.", "With spin–orbit coupling a gap in r²SCAN is usually too narrow, so it needn't be nearer the real one than the gap without."], "caution": "Some of these results are doubtful; see the notes after them.", "structure": {"cell": {"a": 7.478, "b": 8.285, "c": 7.862, "beta": 117.03}, "sites": [["K", "2a", 0, 0, 0], ["K", "4e", 0.4156, 0.1919, 0.9549], ["Pu", "2c", 0, 0, 0.5], ["O", "4e", 0.134, 0.1943, 0.5704], ["O", "4e", 0.198, 0.5886, 0.2999], ["O", "4e", 0.1998, 0.5764, 0.9211], ["O", "4e", 0.4375, 0.5031, 0.7634], ["H", "4e", 0.1713, 0.6999, 0.3211], ["H", "4e", 0.3533, 0.5291, 0.827], ["H", "4e", 0.4287, 0.5241, 0.1349]], "relaxed_in": "r²SCAN", "starting_structure": "a calculated one from the Materials Project"}, "values": {"magnetic_order": "ferromagnetic", "kind_of_order_is_decided_in_this_method": false, "net_moment_μB_per_formula_unit": 1.0, "magnetisation_T": 0.054, "site_moments_μB": {"Pu": 1.0, "O1": -0.05, "O3": -0.06}, "with_spin_orbit": {"sizes_of_spin_moments_μB": {"Pu": 0.92}, "net_spin_moment_μB_per_formula_unit": 0.94}, "without_it_on_the_same_k_points": {"sizes_of_spin_moments_μB": {"Pu": 1.0}, "net_spin_moment_μB_per_formula_unit": 1.0}}, "ground_state": {"method": "r²SCAN", "program": "dft", "energy_above_hull_meV_per_atom": 18}, "notes_on_the_results": {"notes": ["The lowest orders that were compared lie within 1 meV per magnetic atom of each other, so in this method the crystal would order only below about 10 K, if at all, unless other pairs of spins couple more strongly.", "The crystal lies 18 meV per atom above another structure of this formula, one from the Materials Project in space group P2_1/c too but with its atoms arranged differently.", "The magnetic order is undecided, since the lowest states are too close to rank with confidence. One of them has opposed spins and no net moment, and the values are for another.", "This is the lowest state found from seven collinear starts. The gap depends on the order: in r²SCAN and on the same k-points, another state, with opposed spins and no net moment, has a gap that is 0.07 eV wider."]}}